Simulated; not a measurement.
{"formula": "Ba3Ca2Si2N6", "space_group": "C2/c", "property": "point defect", "of": {"defect": "Al on Si's site"}, "method": {"name": "r²SCAN supercell at one k-point, searched from several starting structures in PBEsol, relaxed in VASP, given its energies by single points in our DFT code, corrected for its size, and set against HSE06's band edges", "program": "VASP 6.6.1 for the supercells' structures, with our DFT code for their energies, our DFT code for the band edges and the permittivity, and pydefect 0.10.1 for the correction", "known_error": "Twenty-four acceptors' levels were 0.26 eV from measured ones on average, and mostly too deep; formation energies were 0.5 eV off for Schottky and Frenkel pairs, nearly all in halides, and a like calculation of neutral oxygen vacancies was 0.8 eV off. All those tests but the oxygen vacancies' had VASP's energies for the supercells, and not our DFT code's. The cells weren't relaxed again in our DFT code, which would usually change the energies only slightly. A capture's relaxation and emission peak are more sensitive to that."}, "notes": ["Charges from +3 to −1 were calculated, in a supercell of 78 atoms whose images lie 10.1 Å apart. There, at one mean-value k-point, away from Γ, VASP relaxed 15 defect structures with PBEsol, and then, with r²SCAN, the best at each charge that the defect held. A relaxation stops, often at its first step in the second functional, once it is predicted to gain under 4 meV more in the first or 8 meV in the second, and that gain is counted. One that runs out of steps may have up to 50 meV left. The size correction (after Kumagai and Oba) uses a static permittivity of 16.4 to 19.9 by axis.", "The remaining notes are on the crystal's structure and ground state.", "The gap in r²SCAN is typically 20 to 30% too narrow, by our tests."], "caution": "Some of these results are doubtful; see the notes after them.", "structure": {"cell": {"a": 10.06, "b": 6.833, "c": 13.288, "beta": 101.51}, "sites": [["Ba", "4e", 0, 0.0964, 0.25], ["Ba", "8f", 0.0599, 0.2373, 0.9923], ["Ca", "8f", 0.152, 0.4406, 0.7174], ["Si", "8f", 0.221, 0.3511, 0.4205], ["N", "8f", 0.0637, 0.4535, 0.3707], ["N", "8f", 0.1671, 0.1036, 0.6613], ["N", "8f", 0.2126, 0.0908, 0.4461]], "relaxed_in": "r²SCAN", "starting_structure": "a calculated one from the Materials Project"}, "values": {"host_band_gap_eV": 2.63, "stable_charges": null, "transition_levels": [{"charges": "+2/+1", "above_valence_band_eV": null, "below_conduction_band_eV": null}, {"charges": "+1/0", "above_valence_band_eV": null, "below_conduction_band_eV": null}, {"charges": "0/-1", "above_valence_band_eV": null, "below_conduction_band_eV": null}], "formation_energy_with_fermi_level_at_valence_band_top_eV": {"+2": null, "+1": null, "0": 1.06, "-1": 1.68}, "formation_energy_with_fermi_level_in_mid_gap_eV": 0.36, "growth_for_these_energies": {"favours_the_defect": "most", "chemical_potentials_from_elements_at_0_K_eV": {"Al": -2.41, "Si": -3.27}, "in_equilibrium_with": ["N₂ gas at 1000 K and 1 bar", "solid Ba₁₂N₇ from our own calculations", "solid Ba₃Al₂N₄ from the Materials Project", "solid Ca₃Al₂N₄ from the Materials Project"]}, "unpaired_electrons": {"+2": null, "+1": 0, "0": 1, "-1": 0}, "capture_of_a_carrier": {"charge_before": 0, "captures": "electron", "zero_phonon_line_eV": 2.01, "relaxation_energy_eV": null, "mean_phonon_energy_meV": null, "huang_rhys_factor": null, "classical_barrier_to_nonradiative_capture_eV": null, "emission_peak_if_radiative_eV": null, "emission_width_at_300_K_eV": null}}, "ground_state": {"method": "r²SCAN", "program": "our DFT code", "energy_above_hull_meV_per_atom": 0, "magnetic_order": "none"}, "notes_on_the_results": {"notes": ["Aligned by the mean electrostatic potential, HSE06's valence-band top lies 0.53 eV below r²SCAN's, and its conduction-band bottom 0.14 eV above r²SCAN's, whose gap is 1.97 eV with the supercell's settings. Unless it is said below, a deep level stays put while those edges move, so its depth changes by that edge's shift.", "The formation energies and levels are from single points in our DFT code with r²SCAN, at the same k-point, on the structures that VASP relaxed: the perfect cell's and the defect's at charges of +3, +2, +1, 0 and −1, and also as the trapped hole distorts it. The elements' energies are our DFT code's too, as the chemical potentials are. The structures, the spins, the orbitals that decide which states count and the relaxation that follows a capture are VASP's. So are r²SCAN's own gap and band edges above.", "At a charge of −1, it has 4 N at 1.86 to 1.94 Å, where Si had 4 N at 1.74 to 1.82 Å. At a charge of 0, with one unpaired electron and 55% of the atoms' spin on two N, it has 4 N at 1.84 to 1.92 Å, where Si had 4 N at 1.74 to 1.82 Å. At a charge of +2, with one unpaired electron and 86% of the atoms' spin on two N, it has 4 N at 1.80 to 1.85 Å, where Si had 4 N at 1.74 to 1.82 Å, and lies 0.4 Å off the site, and 2 N atoms have moved 0.8 to 0.9 Å off their sites, and two N have formed a bond of 1.45 Å.", "At a charge of 0 the defect can capture an electron from the conduction-band bottom, which frees 2.01 eV. The energy that the atoms then give to phonons is too sensitive to the small forces that were left on the initial structure, so it isn't given, and nor is what follows from it. Any error in HSE06's gap passes into these energies.", "The closed shell at a charge of +1 came out unstable beside a stable open one, from whose structure it wasn't started. So a lower form or spin of it may have been missed, and its energy and levels aren't settled.", "These numbers aren't settled, and are only for information. With the Fermi level at the valence-band top, the formation energy came out at 1.38 eV at a charge of +1.", "N₂ is taken as no richer than at 1000 K and 1 bar, and all else is at 0 K. With the Fermi level less than 0.95 eV below the conduction-band bottom its energy is below zero, so it would form until it had pushed the Fermi level back.", "Its structure at a charge of +1 isn't described here, and may differ by bonds that are broken or made. Only the nearest neighbours are listed, so longer bonds may be left out. HSE06 often makes so wide a gap too narrow, by a few tenths of an eV or, in the widest, by over 2 eV, so levels may lie further from one edge or both than is given, and one just inside the true gap may be missed. The edges' error also passes into the formation energies of charged states, and of those with a shallow or localised carrier.", "With two or more holes, this defect may have a lower structure than the search found, since the atoms around it can then bond or move in more ways than were tried. So the values that this is likeliest to change aren't given, and the others are for the structures that were found."]}, "run_times": {"this_property": ["Our DFT code, r²SCAN single point (26 atoms, 24 k-points): 15 s on 4 vCPUs (AMD EPYC).", "Our DFT code, HSE06 single point with band energies (26 atoms, 30 k-points, bands at 2 k-points): 3.7 min on 16 vCPUs (AMD EPYC).", "Our DFT code, r²SCAN single point with band energies (26 atoms, 42 k-points, bands at 4 k-points): 9 s on 16 vCPUs (AMD EPYC).", "Our DFT code, r²SCAN DFPT Γ-point phonons, permittivity and Born charges with their ground state (26 atoms, 36 k-points, further k-points of its own for the field's response): 2.3 min on 16 vCPUs (AMD EPYC).", "pydefect, finite-size charge corrections, 25 runs: 2 to 5 s each on 4 vCPUs (Intel Xeon), summing to 57 s.", "Our DFT code, r²SCAN single point, 7 runs (78 atoms, 1 k-point): from 34 s (charged cell) to 61 s (spin-polarised, charged cell) on 4 vCPUs (Intel Xeon), summing to 5.8 min.", "Our DFT code, r²SCAN single point with band energies (26 atoms, 42 k-points, bands at 13 k-points): 48 s on 4 vCPUs (Intel Xeon).", "Its runs, timed or not, include those on the perfect crystal, and any on an element, but not those behind its hull of competing phases."]}}